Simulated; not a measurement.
{"formula": "Rb8Rh3O8", "space_group": "C2/m", "property": "relaxed structure and formation energy", "method": {"name": "r²SCAN+rVV10", "program": "dft"}, "notes": ["A learned potential took the relaxation's first steps, and DFT finished it. No distortion of lower symmetry was looked for, except any that an order of spins or orbitals brings, so the crystal may be unstable against one.", "The hull is built from a list of measured and predicted phases of these elements, in the same method. Most of those were relaxed by a learned potential and then loosely by DFT, which in a few left the potential's cell as it was.", "In our tests the cohesive energies of 22 transition metals missed by 0.4 eV per atom on average, and a compound carries its elements' errors in proportion.", "The states at the Fermi level are averaged over about 0.1 eV.", "A label such as Rb1 counts that element's sites, in the structure's order.", "The formation energy is relative to bcc Rb, fcc Rh and O₂ molecules.", "Our list of phases has no other structure of this formula, so none was compared.", "Without a U, r²SCAN+rVV10 can turn an insulating oxide or halide with moments into a metal.", "The calculation leaves out spin–orbit coupling, which is strong on Rh, and can change or remove the moments, and with them the order and any gap.", "r²SCAN+rVV10 can give a metal moments that are too large, or that the real one lacks, and can choose the wrong order."], "caution": "Some of these results are doubtful; see the notes after them.", "values": {"formation_energy_eV_per_atom": -1.189, "energy_above_hull_meV_per_atom": 59, "cohesive_energy_eV_per_atom": 3.66, "band_gap_eV": 0.0, "states_at_fermi_level_per_eV_per_atom": 0.6, "unenhanced_sommerfeld_coefficient_mJ_per_K2_per_mol_of_atoms": 1.41, "density_g_per_cm3": 4.25, "volume_Å3_per_atom": 23.02, "magnetic_order": "ferromagnetic", "kind_of_order_is_decided_in_this_method": false, "net_moment_μB_per_formula_unit": 2.25, "dimensions_of_bonding": 3, "is_polar": false, "nearest_neighbours_Å": {"Rh–O": 1.81, "Rb–O": 2.76}, "neighbours": {"Rb1": "5 O (4 at 2.76 to 2.93 and 1 at 3.42 Å) [RbO₅ square pyramid]", "Rb2, Rb3 and Rb4": "5 O at 2.78 to 3.06 Å", "Rh1": "2 O at 1.84 Å (180° apart)", "Rh2": "3 O (2 at 1.81 and 1 at 1.83 Å) [RhO₃ trigonal plane]", "O1": "1 Rh at 1.84 Å and 5 Rb (4 at 2.76 to 2.87 and 1 at 3.42 Å)", "O2, O3 and O4": "1 Rh at 1.81 to 1.83 Å and 5 Rb at 2.81 to 3.06 Å"}, "shortest_distances_of_other_pairs_Å": {"Rb–Rh": 3.41, "Rb–Rb": 3.75}, "lowest_mixture_of_other_formulas": [{"formula": "Rb4RhO4", "space_group": "I4/m", "share_of_atoms": 0.947, "formation_energy_eV_per_atom": -1.317, "structure_is_from": "Alexandria"}, {"formula": "Rh", "share_of_atoms": 0.053}], "energy_above_that_mixture_meV_per_atom": 59}, "structure": {"cell": {"a": 19.974, "b": 5.693, "c": 8.001, "beta": 106}, "sites": [["Rb", "4i", 0.1028, 0, 0.4659], ["Rb", "4i", 0.1647, 0, 0.9534], ["Rb", "4i", 0.3046, 0, 0.7213], ["Rb", "4i", 0.4794, 0, 0.2503], ["Rh", "2a", 0, 0, 0], ["Rh", "4i", 0.3114, 0, 0.2987], ["O", "4i", 0.0222, 0, 0.7912], ["O", "4i", 0.2259, 0, 0.3345], ["O", "4i", 0.3236, 0, 0.0828], ["O", "4i", 0.3898, 0, 0.4833]], "relaxed_in": "r²SCAN+rVV10", "before_relaxation": {"source": "a calculated one from the Alexandria database", "space_group": "C2/m", "cell": {"a": 20.827, "b": 5.804, "c": 8.289, "beta": 107.3}, "sites": [["Rb", "4i", 0.1056, 0, 0.4488], ["Rb", "4i", 0.1635, 0, 0.9536], ["Rb", "4i", 0.301, 0, 0.7153], ["Rb", "4i", 0.4773, 0, 0.248], ["Rh", "2a", 0, 0, 0], ["Rh", "4i", 0.3133, 0, 0.2986], ["O", "4i", 0.0206, 0, 0.7965], ["O", "4i", 0.2285, 0, 0.3269], ["O", "4i", 0.3241, 0, 0.0861], ["O", "4i", 0.3889, 0, 0.4878]]}}, "notes_on_the_results": {"notes": ["The magnetic order is undecided, since the lowest states are too close to rank with confidence."], "on_the_method": {"known_error": "On compounds with a large volume per atom in our tests, it missed measured formation enthalpies by 0.06 eV per atom and volumes by 1.7% on average. Its competing phases and elements may have used any of our builds. Put on one zero, their energies agreed within 0.13 meV per atom in nine of ten, but about one magnetic run in fifty ended in another state."}}, "run_times": {"relaxation_and_ground_state": ["The learned potential PET-MAD, first guess at the structure, which DFT may not use (19 atoms): 14 s on 4 vCPUs (AMD EPYC).", "r²SCAN+rVV10 single point, 18 runs: from 10 s (19 atoms, 80 k-points, light settings) to 6.8 min (76 atoms, 60 k-points, spin-polarised, light settings) on 16 vCPUs, summing to 22 min.", "r²SCAN+rVV10 relaxation (19 atoms, 100 k-points, spin-polarised, 6 steps): 56 s on 16 vCPUs (Intel Xeon).", "r²SCAN+rVV10 single point with band energies, 2 runs (19 atoms, 240 k-points, spin-polarised): 71 s (bands at 28 k-points) and 1.7 min (bands at 146 k-points) on 16 vCPUs (Intel Xeon).", "Together these used 6.8 vCPU-hours."]}}